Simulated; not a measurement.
{"formula": "MgCd2Te3", "space_group": "Cc", "property": "electric field gradients and quadrupole couplings", "method": {"name": "r²SCAN+rVV10", "program": "dft", "known_error": "In our tests on 74 crystals, 83 quadrupole couplings of various elements lay typically 10% from the measured ones, and within 25% four times in five, though small ones can be far off."}, "notes": ["The gradients are for atoms at rest. Vzz is the tensor's principal value of largest size. A coupling is the size of eQVzz/h, for the isotope's tabulated quadrupole moment Q (Stone, IAEA, INDC(NDS)-0833, 2021). A site's number counts its element's sites in the structure's order.", "Spin–orbit coupling is left out, which can move the gradients at and beside Te. In our tests it moved some heavy elements' by next to nothing, and Bi's in Bi₂Se₃ by over half.", "The remaining notes are on the crystal's structure and ground state.", "The gap in r²SCAN+rVV10 is typically 20 to 30% too narrow, by our tests.", "With spin–orbit coupling a gap in r²SCAN+rVV10 is usually too narrow, so it needn't be nearer the real one than the gap without."], "caution": "Some of these results are doubtful; see the notes after them.", "values": {"sites": {"Mg": {"Vzz_1e21_V_per_m2": -0.048, "asymmetry": 0.36, "Vzz_axis": "at 26° to its shortest bond (to Te)", "isotope": "25Mg", "quadrupole_coupling_size_MHz": 0.232, "highest_NQR_line_MHz": 0.068}, "Cd1": {"Vzz_1e21_V_per_m2": -0.183, "asymmetry": 0.28}, "Cd2": {"Vzz_1e21_V_per_m2": 0.3, "asymmetry": 0.42}, "Te1": {"Vzz_1e21_V_per_m2": -9.38, "asymmetry": 0.04}, "Te2": {"Vzz_1e21_V_per_m2": -9.27, "asymmetry": 0.03}, "Te3": {"Vzz_1e21_V_per_m2": -9.72, "asymmetry": 0.92}}}, "structure": {"cell": {"a": 7.948, "b": 13.767, "c": 7.954, "beta": 109.48}, "sites": [["Mg", "4a", 0, 0.083, 0], ["Cd", "4a", 0.0008, 0.2493, 0.5015], ["Cd", "4a", 0.0016, 0.4168, 0.0012], ["Te", "4a", 0.3715, 0.0837, 0.1245], ["Te", "4a", 0.3777, 0.2521, 0.6248], ["Te", "4a", 0.3787, 0.419, 0.1291]], "relaxed_in": "r²SCAN+rVV10", "starting_structure": "a calculated one from the Alexandria database"}, "ground_state": {"method": "r²SCAN+rVV10", "program": "dft", "energy_above_hull_meV_per_atom": 2, "magnetic_order": "none"}, "notes_on_the_results": {"notes": ["Where the asymmetry is near 1, Vzz's sign and axis say little."]}, "run_times": {"this_property": ["r²SCAN+rVV10 single point with electric field gradients (12 atoms, 96 k-points): 21 s on 16 vCPUs (AMD EPYC)."]}}